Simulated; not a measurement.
{"formula": "PbCrO4", "space_group": "P2_1/c", "property": "the elastic constants, and the bulk, shear and Young's moduli", "method": {"name": "small strains, starting from the crystal as relaxed in BLYP", "program": "our DFT code", "run_in": "BLYP", "as_run": ["Our DFT code strained the relaxed crystal, in BLYP."], "by_quantity": ["bulk modulus: BLYP, Hill's mean"], "in_general": "The cell is strained slightly along each independent direction, its atoms are relaxed, and the elastic constants are read from the stresses, in the ground state's own method and magnetic order. The moduli are Hill's means for a dense polycrystal at 0 K. They say how a perfect crystal gives at first, and nothing of when it yields or breaks. Our DFT code, VASP or ABINIT gives the forces and stresses, and our own scripts fit the constants to them. Outside our DFT code they also relax the atoms, and they correct VASP's stress for its cutoff."}, "notes": ["Our DFT code strained the relaxed crystal, in BLYP."], "caution": "Some of these results are doubtful; see the notes after them.", "structure": {"cell": {"a": 7.099, "b": 8.14, "c": 8.81, "beta": 127.11}, "sites": [["Pb", "4e", 0.1888, 0.1108, 0.2777], ["Cr", "4e", 0.3149, 0.6743, 0.2013], ["O", "4e", 0.1566, 0.6507, 0.6157], ["O", "4e", 0.1775, 0.5447, 0.2495], ["O", "4e", 0.3438, 0.5928, 0.0405], ["O", "4e", 0.4142, 0.2138, 0.1091]], "relaxed_in": "BLYP", "starting_structure": "a measured one from the Crystallography Open Database"}, "values": {"bulk_modulus_in_GPa": 19, "shear_modulus_in_GPa": 13, "Young's_modulus_in_GPa": 31}, "notes_on_the_results": {"notes": ["Elastic constants in GPa (atoms relaxed under strains of about 1%, x along a and y in the plane of a and b): C₁₁ = 74.5, C₁₂ = 3.2, C₁₃ = 18.3, C₂₂ = 16.4, C₂₃ = 20.5, C₃₃ = 51.7, C₄₄ = 19.1, C₅₅ = 11.5, C₆₆ = 15.0, C₁₅ = 0.9, C₂₅ = −1.8, C₃₅ = −4.7, C₄₆ = −5.5.", "A polycrystal, by Hill's mean: bulk modulus 19.1 GPa, shear modulus 12.5 GPa, Young's modulus 30.8 GPa, Poisson's ratio 0.23. The crystal is so anisotropic that the mean is only a rough guide, since Reuss's and Voigt's bounds put the bulk modulus between 12.9 and 25.2 GPa and the shear modulus between 9.2 and 15.8 GPa."]}, "run_times": {"this_calculation": ["Our DFT code, BLYP relaxation in a fixed cell for the elastic constants, 9 runs (24 atoms, 48 k-points): from 4 s (1 step) to 2.5 min (8 steps) on 16 vCPUs, summing to 7.5 min."]}}